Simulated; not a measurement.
{"formula": "Na2Hg(HF2)F4", "space_group": "Pnnm", "property": "orbital make-up of the electronic states", "method": {"name": "r²SCAN, with Löwdin's projections of the states", "program": "our DFT code", "known_error": "In our tests on 61 crystals, our DFT code and VASP agreed within 0.05 eV on a centre and 1 point on a share nine times in ten, but another choice of orbitals often changes a share by 10 to 60% of itself, and typically moves a centre by 0.1 eV, or by 0.3 for an early metal's d and 0.7 for a metal's p."}, "notes": ["Our DFT code projects the states on free atoms' orbitals, made orthogonal by Löwdin's method, and our own script averages over energy, so counts and shares are approximate.", "A shell's centre is the mean energy of the middle 80% of its filled states, over all its element's atoms, and its marks are the means around their 10% and 90% points. Its count includes its share of the bonds, so a formally empty shell has one too.", "What a shell has below the lowest energy that is counted, as in the 2s bands of N, O and F, is left out, so its count can be short.", "Energies are from the valence-band top, and states are counted down to −12 eV, or −17 for Hg 5d. A shell may have gaps between its marks, so its centre is a mean and needn't be a level. Weight in a distant band can pull a mark far out, and the centre too.", "The shares of the highest filled and the lowest empty state are means over any states that are degenerate with them. Those within 0.3 eV can differ, since a flatter band nearby can outweigh that state.", "The rest of the states lies in shells that aren't named, such as most elements' outer s, or in no orbital, as between the atoms. Most metals' empty p shells aren't projected on, so their neighbours' counts and shares take in part of that weight.", "These states are calculated without spin–orbit coupling, which would split Hg 5d.", "The remaining notes are on the crystal's structure and ground state.", "r²SCAN can choose the wrong magnetic order, or give one to a crystal that really has none."], "caution": "The crystal's structure or ground state is in some doubt; see the notes after the results.", "structure": {"cell": {"a": 4.48, "b": 6.035, "c": 9.816}, "sites": [["Na", "4e", 0, 0, 0.1815], ["Hg", "2c", 0, 0.5, 0], ["H", "2d", 0, 0.5, 0.5], ["F", "4g", 0.2881, 0.106, 0], ["F", "8h", 0.2204, 0.6619, 0.1533]], "relaxed_in": "r²SCAN", "starting_structure": "a calculated one from the Alexandria database"}, "values": {"filled_shells": {"Hg 5d": {"electrons_per_atom": 9.5, "centre_eV": -5.3, "lower_mark_eV": -6.5, "upper_mark_eV": -2.0}, "H 1s": {"electrons_per_atom": 0.3, "centre_eV": -5.8, "lower_mark_eV": -6.1, "upper_mark_eV": -4.5}, "F 2p": {"electrons_per_atom": 5.7, "centre_eV": -2.19, "lower_mark_eV": -4.9, "upper_mark_eV": -1.2}}, "shares_within_0.3_eV_of_the_valence_band_top_percent": {"F 2p": 67, "Hg 5d": 32, "the rest": 2}, "shares_within_0.3_eV_of_the_conduction_band_bottom_percent": {"F 2p": 64, "Hg 5d": 34, "the rest": 2}, "shares_of_the_highest_filled_state_percent": {"F 2p": 67, "Hg 5d": 32, "the rest": 1}, "shares_of_the_lowest_empty_state_percent": {"F 2p": 64, "Hg 5d": 35, "the rest": 2}, "other_spins_edge_below_the_valence_band_top_eV": 0.9, "other_spins_edge_above_the_conduction_band_bottom_eV": 3.24, "top_and_bottom_have_opposite_spins": true}, "ground_state": {"method": "r²SCAN", "program": "our DFT code", "energy_above_hull_meV_per_atom": 40, "magnetic_order": "ferromagnetic", "kind_of_order_is_decided_in_this_method": false}, "notes_on_the_results": {"notes": ["The remaining notes are on the crystal's structure and ground state.", "The magnetic order is undecided, since the lowest states are too close to rank with confidence.", "The gap depends on the order: in r²SCAN and on the same k-points, another state, with opposed spins and no net moment, has a gap that is 0.07 eV wider.", "At its size, the gap in r²SCAN is typically 20 to 40% too narrow, by our tests, and can be under half the real one."]}, "run_times": {"this_property": ["Our DFT code, r²SCAN single point with density of states (20 atoms, 105 k-points, 702-point k-mesh for the density of states, spin-polarised): 78 s on 16 vCPUs (Intel Xeon)."]}}